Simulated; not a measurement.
{"formula": "Cs3LaY2S6", "space_group": "C2/m", "property": "effective masses", "method": {"name": "r²SCAN+rVV10 without spin–orbit coupling or phonons, as the bare bands' conductivity masses, averaged over each edge's carriers at 300 K", "program": "The DFT code and BoltzTraP2 26.3.1", "known_error": "In our tests against HSE06 with spin–orbit coupling, r²SCAN's mean masses were 8% off for the electrons of 12 semiconductors and 13% off for the holes of nine, which were mostly too light."}, "notes": ["A carrier's mass is the harmonic mean over directions.", "The distance to the next band is the least at one k-point, among the states within 0.1 eV of the edge.", "Coordinates of k are in the reciprocal axes of the conventional cell.", "The remaining notes are on the crystal's structure and ground state.", "The gap in r²SCAN+rVV10 is typically 20 to 30% too narrow, by our tests."], "structure": {"cell": {"a": 7.179, "b": 12.434, "c": 8.376, "beta": 106.6}, "sites": [["Cs", "2a", 0, 0, 0], ["Cs", "4g", 0, 0.3354, 0], ["La", "2d", 0, 0.5, 0.5], ["Y", "4h", 0, 0.1668, 0.5], ["S", "4i", 0.2156, 0, 0.6843], ["S", "8j", 0.2348, 0.327, 0.6854]], "relaxed_in": "r²SCAN+rVV10", "starting_structure": "a calculated one from the Alexandria database"}, "values": {"electron_mass_mₑ": 0.53, "electron_masses_by_direction_mₑ": {"at 6° from the normal to the ab plane": 0.59, "across that direction": 0.5}, "electron_density_of_states_mass_mₑ": 1.2, "effective_density_of_conduction_states_at_300_K_per_cm3": 3.4e+19, "conduction_bottom_at": "zone-boundary point k = (0, 1, 0)", "distance_to_the_next_conduction_band_eV": 0.51, "hole_mass_mₑ": 1.3, "hole_masses_by_direction_mₑ": {"along a": 0.93, "along b": 0.94, "normal to the ab plane": 4.1}, "hole_density_of_states_mass_mₑ": 2.2, "effective_density_of_valence_states_at_300_K_per_cm3": 8.5e+19, "valence_top_at": "Γ", "distance_to_the_next_valence_band_eV": 0.0}, "ground_state": {"method": "r²SCAN+rVV10", "program": "dft", "energy_above_hull_meV_per_atom": 8, "magnetic_order": "none"}, "notes_on_the_results": {"notes": ["Two bands meet at the valence top, to within 5 meV."]}, "run_times": {"this_property": ["r²SCAN+rVV10 single point with band energies, 6 runs (12 atoms, 24 k-points): from 7 s (bands at 59 k-points) to 31 s (bands at 320 k-points) on 16 vCPUs, summing to 91 s.", "BoltzTraP2, band interpolation and Boltzmann transport (12 atoms, 8 bands, 641 irreducible k-points): 43 s on 4 vCPUs (Intel Xeon).", "Together these used 27 vCPU-minutes."]}}